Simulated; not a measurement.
{"capacitor": "A film of tetragonal (P4mm) PbTiO₃ (001), 16 cation planes thick, ending in TiO₂ below and PbO above, at the polar bulk's lattice, between Ir(001) electrodes", "model": "It's a periodic stack at 0 K, which starts as one domain with abrupt, coherent interfaces, though the search may move their outermost anions. One slab of the electrode joins the film's top to the next image's bottom, which shorts the capacitor. The cell's area is 15.0 Å², each plane has 1 of the film's cations, and the electrodes are strained onto it. All but three planes at each face of the film move sideways as one, so in its middle the octahedra can't tilt, nor the film polarise in its plane. Each electrode is centred on the fourfold axis of a simple perovskite's cell, and the stack is held to whatever symmetry it has.", "method": "Plane-wave PAW DFT in VASP 6.6.1 at 520 eV, with 9 irreducible k-points, Gaussian smearing of 0.15 eV and no spin. For each face the learned potential PET-MAD proposed structures, from the registries that keep a simple perovskite's fourfold axis, at one orientation of the electrode. The whole stack's atoms and its third cell vector were then relaxed in r²SCAN+rVV10, with PET-MAD proposing the steps. Every other method is a single point on that structure. A barrier is the distance from the Fermi level to the film's band edge, extrapolated to its outermost cations along the straight line of the electrostatic potential at its middle's atoms, whose slope is the field. In a polar (001) fluorite that line is fitted with a tail from each face, which falls to 31% a plane, so its field is the one that the middle would have without the faces' distortions. r²SCAN+rVV10's edges are those of a crystal that repeats the film's middle, on a Γ-centred mesh and without spin–orbit coupling. Each other method's edges are those, moved by its difference from r²SCAN+rVV10 in the bulk. r²SCAN+rVV10, PBEsol, LDA and RPBE, whose gaps are too small, are each self-consistent in the whole stack, as is TASK, whose gap is wider. The values with HSE06's edges keep r²SCAN+rVV10's potential and Fermi level in the stack. HSE06's shift of the bulk's edges is calculated with the PAW file Pb_d, and everything else with Pb_d_GW. The polarisation is the Berry phase of the crystal that repeats the middle, and the displacement field adds the electrons' response to the film's field, by PBEsol's optical permittivity. A layer's offset is null where it lacks a fifth or more of the bulk's anions. A contact is a pair within 1.2 times the sum of its covalent radii, and isn't a bond where anions lie between two metals.", "known_errors": "These ideal interfaces miss our marks against measured ones, which are rough, oxidised and full of defects. Our 52 barriers with HSE06's edges are a mean of 0.6 eV (28%) off, counting three that we couldn't calculate as wholly wrong, and their changes between electrodes 0.47 eV (94%), with 71% of signs right. In GaN the Fermi level always came out too near the valence band, by up to 1.2 eV. In our own tests, HSE06 in the whole stack differed from its edges alone by a mean of 0.15 eV, and by up to 0.7 (25%). An electrode twice as thick moved two stacks' barriers by up to 0.07 eV (3%), and Quantum ESPRESSO matched VASP's PBEsol barriers to a mean of 0.01 eV (under 1%). The barriers' changes on switching also miss our mark. Eight are a mean of 0.7 eV (130%) from measured ones, which is worse than guessing no change. SrRuO₃'s screening length on BaTiO₃ is 2.1 and 3.4 times two measured ones. An electrode twice as thick moved two stacks' changes by 0.05 eV (14 and 10%). The four built-in voltages that we checked against measurements were a mean of 1.3 V (about 190%) off, and two had the wrong sign. These energies have no measured values to be checked against. Faces of nearly the same energy can have very different barriers, and the search can miss a lower one. Between HfO₂, Hf₀.₅Zr₀.₅O₂ and ZrO₂ on one electrode, beyond the usual shift between those films, 30% of the barriers differed by over 0.25 eV (14% of their mean), and the worst by 2.5 eV, which can reverse the change on switching. So such a difference may come from the face that was found, and not from the film or electrode.", "numerical_checks": {"polarised_upwards": "The relaxation took 9 DFT points, and left a largest force of 0.026 eV/Å. A single point with spin ended with no moment over 0.05 µB. A finer k-mesh moves PBEsol's barriers by up to 0.025 eV (1.5% of its gap), and the voltage across the film from 0.271 to 0.277 V (by 2%).", "polarised_downwards": "The relaxation took 14 DFT points, and left a largest force of 0.006 eV/Å. A single point with spin kept some moments, but changed the energy by under 0.005 eV a cell, which is too little to tell whether the stack is magnetic. A finer k-mesh moves PBEsol's barriers by up to 0.074 eV (4.4% of its gap), and the voltage across the film from 0.989 to 0.923 V (by 7%)."}, "doubts": ["Some of these results are doubtful; see the notes after them."], "the_film's_bulk": {"lattice": "stress-free", "atoms_in_its_cell": 5, "that_cell's_r²SCAN+rVV10_edges_A": [3.879, 3.879, 4.179], "angles_deg": [90.0, 90.0, 90.0], "gaps_eV": {"r²SCAN+rVV10": 2.04, "PBEsol": 1.7, "LDA": 1.64, "RPBE": 1.78, "TASK": 2.55, "HSE06": 2.94}, "the_polar_phase's_r²SCAN+rVV10_polarisation_across_the_film_uC_per_cm2": 91.8, "its_PBEsol_optical_permittivity": 6.77}, "the_electrodes": {"crystal": "fcc Ir", "face": "Ir(001)", "r²SCAN+rVV10_bulk_a_b_c_A": [3.847, 3.847, 3.847], "principal_strains_to_fit_the_film_percent": [0.8, 0.8], "atomic_planes": 5, "atoms_in_its_first_plane": {"Ir": 2}}, "on_switching": {"about": "Each electrode keeps one registry in both polarities, but its bonding can change. The effective screening length is ε₀ times the barrier's change over the displacement field's, and is negative where that bonding outweighs the imperfect screening.", "the_bottom_electrode": {"electron_barrier_with_the_polarisation_pointing_away_less_towards_it_eV": {"the_methods_agree_in_sign": "yes"}}, "the_top_electrode": {"electron_barrier_with_the_polarisation_pointing_away_less_towards_it_eV": {"the_methods_agree_in_sign": "yes", "PBEsol_on_a_finer_k-mesh": -0.26}}, "built-in_voltage_as_the_top's_electron_barrier_less_the_bottom's_interpolated_to_no_displacement_field_V": {"the_methods_agree_in_sign": "yes"}, "mean_of_the_two_electron_barriers_upwards_less_downwards_eV": {"r²SCAN+rVV10": 0.74, "PBEsol": 0.6, "LDA": 0.55, "RPBE": 0.62, "TASK": 0.85, "the_methods_agree_in_sign": "yes"}, "energy_polarised_upwards_less_downwards_J_per_m2": {"r²SCAN+rVV10": -1.11, "PBEsol": -0.93, "LDA": -0.38, "RPBE": -2.49, "the_methods_agree_in_sign": "yes", "PBEsol_on_a_finer_k-mesh": -0.91}, "r²SCAN+rVV10_voltage_on_the_top_electrode_that_would_make_both_equally_stable_to_first_order_V": 0.69}, "polarised_upwards": {"outcome": "It stays polar, with 105% of the bulk's polarisation across its middle.", "between_the_outermost_cation_planes_A": 31.81, "barriers_at_the_bottom_and_top_eV": {"HSE06's edges on r²SCAN+rVV10's line-up": {"for_electrons": [1.26, 1.52], "for_holes": [1.7, 1.43]}, "r²SCAN+rVV10": {"for_electrons": [0.73, 1.0], "for_holes": [1.33, 1.06]}, "PBEsol": {"for_electrons": [0.53, 0.8], "for_holes": [1.19, 0.92]}, "LDA": {"for_electrons": [0.48, 0.72], "for_holes": [1.18, 0.94]}, "RPBE": {"for_electrons": [0.58, 0.82], "for_holes": [1.22, 0.98]}, "TASK": {"for_electrons": [0.93, 1.16], "for_holes": [1.64, 1.41]}, "PBEsol_on_a_finer_k-mesh": {"for_electrons": [0.55, 0.82], "for_holes": [1.17, 0.89]}}, "upward_field_in_the_film_MV_per_cm": {"r²SCAN+rVV10": 0.8, "PBEsol": 0.9, "LDA": 0.8, "RPBE": 0.8, "TASK": 0.7}, "r²SCAN+rVV10_in_the_middle": {"upward_polarisation_of_its_structure_at_no_field_uC_per_cm2": 96.5, "upward_displacement_field_uC_per_cm2": 97.0, "strain_across_the_film_percent": 0.8}, "r²SCAN+rVV10_cation_planes_from_the_bottom": {"height_A": [0.0, 2.28, 4.22, 6.49, 8.43, 10.7, 12.65, 14.92, 16.86, 19.13, 21.07, 23.34, 25.28, 27.56, 29.5, 31.81], "cations'_offset_above_their_layer's_anions_A": [0.32, 0.51, 0.36, 0.51, 0.36, 0.51, 0.36, 0.51, 0.36, 0.51, 0.36, 0.51, 0.36, 0.51, 0.37, 0.54], "that_offset_in_the_bulk_A": [0.34, 0.47, 0.34, 0.47, 0.34, 0.47, 0.34, 0.47, 0.34, 0.47, 0.34, 0.47, 0.34, 0.47, 0.34, 0.47], "states_at_the_Fermi_level_per_eV_and_cation": [0.095, 0.0031, 0.0013, 0.00012, 3.8e-05, 6.3e-06, 1.9e-06, 4.9e-07, 2e-06, 2.5e-06, 4.1e-05, 5.3e-05, 0.00092, 0.0022, 0.018, 0.097], "cations'_mean_Bader_charge_e": [2.21, 1.43, 2.28, 1.42, 2.28, 1.42, 2.28, 1.42, 2.28, 1.42, 2.28, 1.42, 2.28, 1.42, 2.28, 1.09]}, "r²SCAN+rVV10_interfaces": {"bottom": {"outermost_cations_to_the_electrode's_first_plane_A": 2.34, "that_plane's_buckling_A": 0.0, "outermost_non-metals'_heights_beyond_those_cations_A": {"O": [0.31, 0.32]}, "contacts_from_the_film_to_the_electrode": [{"pair": "O–Ir", "per_nm2": 13.3, "shortest_and_mean_A": [2.03, 2.03]}, {"pair": "Ti–Ir", "per_nm2": 26.6, "shortest_and_mean_A": [3.04, 3.04]}], "Bader_charge_of_the_electrode's_nearer_half_e_per_nm2": 2.16, "outermost_non-metals'_mean_Bader_charges_e": {"O": -1.1}, "search": "Of 4 structures relaxed on PET-MAD, no other was distinct and low enough to try in DFT."}, "top": {"outermost_cations_to_the_electrode's_first_plane_A": 2.69, "that_plane's_buckling_A": 0.04, "outermost_non-metals'_heights_beyond_those_cations_A": {"O": [-0.54]}, "contacts_from_the_film_to_the_electrode": [{"pair": "Pb–Ir", "per_nm2": 6.6, "shortest_and_mean_A": [2.71, 2.71]}], "Bader_charge_of_the_electrode's_nearer_half_e_per_nm2": -1.92, "outermost_non-metals'_mean_Bader_charges_e": {"O": -1.15}, "search": "Of 4 structures relaxed on PET-MAD, no other was distinct and low enough to try in DFT."}}, "r²SCAN+rVV10_structure": {"formula": "Ti8O24Pb8Ir10", "cell_A": [[3.879, 0.0, 0.0], [0.0, 3.879, 0.0], [0.0, -1.939, 44.369]], "atoms_x_y_z_A": "Ir 1.94 1.94 -4.21; Ir 0.00 0.00 -4.17; Ir 1.94 0.00 -2.34; Ir 0.00 1.94 -2.34; O 0.00 1.94 -0.32; O 1.94 0.00 -0.31; Ti 1.94 1.94 0.00; O 1.94 1.94 1.77; Pb 0.00 0.00 2.28; O 1.94 0.00 3.86; O 0.00 1.94 3.86; Ti 1.94 1.94 4.22; O 1.94 1.94 5.98; Pb 0.00 0.00 6.49; O 1.94 0.00 8.07; O 0.00 1.94 8.07; Ti 1.94 1.94 8.43; O 1.94 1.94 10.19; Pb 0.00 0.00 10.70; O 1.94 0.00 12.28; O 0.00 1.94 12.28; Ti 1.94 1.94 12.65; O 1.94 1.94 14.41; Pb 0.00 0.00 14.92; O 1.94 0.00 16.50; O 0.00 1.94 16.50; Ti 1.94 1.94 16.86; O 1.94 1.94 18.62; Pb 0.00 0.00 19.13; O 1.94 0.00 20.71; O 0.00 1.94 20.71; Ti 1.94 1.94 21.07; O 1.94 1.94 22.83; Pb 0.00 0.00 23.34; O 1.94 0.00 24.92; O 0.00 1.94 24.92; Ti 1.94 1.94 25.28; O 1.94 1.94 27.04; Pb 0.00 0.00 27.56; O 1.94 0.00 29.13; O 0.00 1.94 29.13; Ti 1.94 1.94 29.50; O 1.94 1.94 31.27; Pb 0.00 0.00 31.81; Ir 1.94 1.94 34.48; Ir 0.00 0.00 34.52; Ir 0.00 1.94 36.30; Ir 1.94 0.00 36.31; Ir 1.94 1.94 38.25; Ir 0.00 0.00 38.27"}}, "polarised_downwards": {"outcome": "It stays polar, with 73% of the bulk's polarisation across its middle.", "between_the_outermost_cation_planes_A": 30.19, "barriers_at_the_bottom_and_top_eV": {"HSE06's edges on r²SCAN+rVV10's line-up": {"for_electrons": [1.22], "for_holes": [1.65]}, "r²SCAN+rVV10": {"for_electrons": [-0.44, 0.69], "for_holes": [2.41, 1.28]}, "PBEsol": {"for_electrons": [-0.43, 0.56], "for_holes": [2.05, 1.06]}, "LDA": {"for_electrons": [-0.42, 0.52], "for_holes": [1.99, 1.05]}, "RPBE": {"for_electrons": [-0.42, 0.58], "for_holes": [2.13, 1.13]}, "TASK": {"for_electrons": [-0.47, 0.87], "for_holes": [2.95, 1.61]}, "PBEsol_on_a_finer_k-mesh": {"for_electrons": [-0.35, 0.57], "for_holes": [1.98, 1.06]}}, "r²SCAN+rVV10_in_the_middle": {"upward_polarisation_of_its_structure_at_no_field_uC_per_cm2": -66.9, "upward_displacement_field_uC_per_cm2": -64.6, "strain_across_the_film_percent": -2.8}, "r²SCAN+rVV10_cation_planes_from_the_bottom": {"height_A": [0.0, 1.92, 3.99, 5.92, 8.03, 9.96, 12.08, 14.02, 16.14, 18.08, 20.2, 22.14, 24.27, 26.21, 28.34, 30.19], "cations'_offset_above_their_layer's_anions_A": [-0.22, -0.22, -0.22, -0.29, -0.24, -0.3, -0.24, -0.3, -0.24, -0.3, -0.25, -0.3, -0.25, -0.31, -0.22, -0.43], "that_offset_in_the_bulk_A": [-0.34, -0.47, -0.34, -0.47, -0.34, -0.47, -0.34, -0.47, -0.34, -0.47, -0.34, -0.47, -0.34, -0.47, -0.34, -0.47], "states_at_the_Fermi_level_per_eV_and_cation": [0.15, 0.03, 0.52, 0.005, 0.25, 0.0021, 0.032, 0.00038, 0.00049, 7e-05, 0.00014, 0.00032, 0.0023, 0.0069, 0.06, 0.19], "cations'_mean_Bader_charge_e": [2.04, 1.43, 2.29, 1.43, 2.3, 1.43, 2.31, 1.43, 2.31, 1.43, 2.31, 1.43, 2.31, 1.43, 2.29, 1.38]}, "r²SCAN+rVV10_interfaces": {"bottom": {"outermost_cations_to_the_electrode's_first_plane_A": 1.91, "that_plane's_buckling_A": 0.0, "outermost_non-metals'_heights_beyond_those_cations_A": {"O": [-0.23, -0.22]}, "contacts_from_the_film_to_the_electrode": [{"pair": "O–Ir", "per_nm2": 13.3, "shortest_and_mean_A": [2.13, 2.14]}, {"pair": "Ti–Ir", "per_nm2": 26.6, "shortest_and_mean_A": [2.73, 2.73]}], "Bader_charge_of_the_electrode's_nearer_half_e_per_nm2": -0.37, "outermost_non-metals'_mean_Bader_charges_e": {"O": -1.17}, "search": "Of 4 structures relaxed on PET-MAD, no other was distinct and low enough to try in DFT."}, "top": {"outermost_cations_to_the_electrode's_first_plane_A": 2.57, "that_plane's_buckling_A": 0.23, "outermost_non-metals'_heights_beyond_those_cations_A": {"O": [0.43]}, "contacts_from_the_film_to_the_electrode": [{"pair": "O–Ir", "per_nm2": 6.6, "shortest_and_mean_A": [2.03, 2.03]}, {"pair": "Pb–Ir", "per_nm2": 6.6, "shortest_and_mean_A": [2.69, 2.69]}], "Bader_charge_of_the_electrode's_nearer_half_e_per_nm2": 0.95, "outermost_non-metals'_mean_Bader_charges_e": {"O": -1.13}, "search": "Of 4 structures relaxed on PET-MAD, no other was distinct and low enough to try in DFT."}}, "r²SCAN+rVV10_structure": {"formula": "Pb8O24Ti8Ir10", "cell_A": [[3.879, 0.0, 0.0], [0.0, 3.879, 0.0], [0.0, -1.939, 42.283]], "atoms_x_y_z_A": "Ir 1.94 0.00 -5.73; Ir 0.00 1.94 -5.71; Ir 1.94 1.94 -3.85; Ir 0.00 0.00 -3.79; Ir 1.94 0.00 -1.91; Ir 0.00 1.94 -1.91; Ti 1.94 1.94 0.00; O 0.00 1.94 0.22; O 1.94 0.00 0.23; Pb 0.00 0.00 1.92; O 1.94 1.94 2.15; Ti 1.94 1.94 3.99; O 1.94 0.00 4.21; O 0.00 1.94 4.21; Pb 0.00 0.00 5.92; O 1.94 1.94 6.20; Ti 1.94 1.94 8.03; O 1.94 0.00 8.26; O 0.00 1.94 8.26; Pb 0.00 0.00 9.96; O 1.94 1.94 10.26; Ti 1.94 1.94 12.08; O 1.94 0.00 12.32; O 0.00 1.94 12.32; Pb 0.00 0.00 14.02; O 1.94 1.94 14.32; Ti 1.94 1.94 16.14; O 1.94 0.00 16.38; O 0.00 1.94 16.38; Pb 0.00 0.00 18.08; O 1.94 1.94 18.38; Ti 1.94 1.94 20.20; O 0.00 1.94 20.44; O 1.94 0.00 20.45; Pb 0.00 0.00 22.14; O 1.94 1.94 22.45; Ti 1.94 1.94 24.27; O 1.94 0.00 24.51; O 0.00 1.94 24.51; Pb 0.00 0.00 26.21; O 1.94 1.94 26.53; Ti 1.94 1.94 28.34; O 1.94 0.00 28.56; O 0.00 1.94 28.56; Pb 0.00 0.00 30.19; O 1.94 1.94 30.63; Ir 1.94 1.94 32.65; Ir 0.00 0.00 32.88; Ir 0.00 1.94 34.62; Ir 1.94 0.00 34.63"}}, "notes_on_the_results": {"doubts": ["With the film polarised downwards, in r²SCAN+rVV10 a band edge at a face is past the Fermi level, so carriers have spilled into the film. "]}, "run_times": ["r²SCAN+rVV10 relaxation of the film's bulk crystal in VASP (5 atoms): 538 s on 32 vCPUs (AMD EPYC).", "r²SCAN+rVV10, PBEsol, LDA, RPBE, TASK band edges of the film's bulk crystal in VASP (5 atoms): 48 s on 32 vCPUs (AMD EPYC).", "r²SCAN+rVV10, HSE06 band edges of the film's bulk crystal in VASP (5 atoms): 689 s on 32 vCPUs (AMD EPYC).", "r²SCAN+rVV10 Berry phases and PBEsol optical permittivity of the film's bulk crystal in VASP (5 atoms): 880 s on 32 vCPUs (AMD EPYC).", "r²SCAN+rVV10 relaxation of an electrode's bulk crystal in VASP (4 atoms): 359 s on 16 vCPUs (AMD EPYC).", "search for an interface's structure with the learned potential PET-MAD, 4 runs (27 to 28 atoms): 31 to 37 s each on 8 vCPUs (AMD EPYC).", "first relaxation of a capacitor with the learned potential PET-MAD, 2 runs (50 atoms): 9 to 10 s each on 8 vCPUs (Intel Xeon).", "r²SCAN+rVV10 relaxation of a capacitor in VASP, with steps from PET-MAD, 4 runs (50 atoms): 1,085 to 2,365 s each on 32 vCPUs (AMD EPYC, Intel Xeon).", "r²SCAN+rVV10 single point of a capacitor in VASP, with Bader charges by critic2, 4 runs (50 atoms): 392 to 564 s each on 32 vCPUs (AMD EPYC, Intel Xeon).", "PBEsol, LDA, RPBE single points of a capacitor in VASP, 2 runs (50 atoms): 454 to 526 s each on 32 vCPUs (AMD EPYC).", "PBEsol single point of a capacitor in VASP, 2 runs (50 atoms): 572 to 592 s each on 32 vCPUs (AMD EPYC).", "r²SCAN+rVV10 single point of a capacitor with spin in VASP, 2 runs (50 atoms): 1,091 to 1,673 s each on 32 vCPUs (AMD EPYC, Intel Xeon).", "TASK single point of a capacitor in VASP, 2 runs (50 atoms): 415 to 461 s each on 32 vCPUs (AMD EPYC, Intel Xeon).", "r²SCAN+rVV10 band edges and Berry phase of a crystal that repeats the film's middle in VASP, 2 runs (5 atoms): 90 to 115 s each on 32 vCPUs (AMD EPYC, Intel Xeon)."]}